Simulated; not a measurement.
{"formula": "K2Sr3Mn2(P2O7)3", "space_group": "P2_1", "property": "band gap", "method": {"name": "HSE06, without phonons or spin–orbit coupling", "program": "dft"}, "notes": ["Whether the gap is direct is judged in the zone of the magnetic cell, which is twice as large as the crystal's primitive cell and folds its bands.", "Excitations within a partly filled d shell can absorb light far below this gap.", "The remaining notes are on the crystal's structure and ground state.", "r²SCAN+U can choose the wrong magnetic order, or give one to a crystal that really has none."], "values": {"band_gap_eV": 5.51, "gap_type": "direct", "least_direct_gap_eV": 5.51, "sizes_of_the_largest_moments_within_atomic_spheres_μB": {"Mn": 4.18}}, "structure": {"cell": {"a": 13.263, "b": 5.347, "c": 13.775, "beta": 99.91}, "sites": [["K", "2a", 0.0579, -0.007, 0.4154], ["K", "2a", 0.0667, 0.5442, 0.8962], ["Sr", "2a", 0.253, 0.9939, 0.1471], ["Sr", "2a", 0.2791, 0.547, 0.6641], ["Sr", "2a", 0.4897, 0.5131, 0.2479], ["Mn", "2a", 0.2695, 0.5388, 0.3807], ["Mn", "2a", 0.2855, 0.0043, 0.873], ["P", "2a", 0.0915, 0.5491, 0.1884], ["P", "2a", 0.0926, 0.0525, 0.7075], ["P", "2a", 0.3084, 0.4991, 0.0199], ["P", "2a", 0.3097, 0.0483, 0.5287], ["P", "2a", 0.4219, 0.0409, 0.3691], ["P", "2a", 0.4417, 0.5002, 0.8773], ["O", "2a", 0.0275, 0.067, 0.7982], ["O", "2a", 0.0272, 0.9502, 0.6162], ["O", "2a", 0.0946, 0.6993, 0.0959], ["O", "2a", 0.1152, 0.2732, 0.184], ["O", "2a", 0.1284, 0.3201, 0.6986], ["O", "2a", 0.1554, 0.6828, 0.2775], ["O", "2a", 0.1811, 0.8782, 0.7524], ["O", "2a", 0.25, 0.2669, 0.9773], ["O", "2a", 0.2467, 0.277, 0.4894], ["O", "2a", 0.2555, 0.803, 0.4962], ["O", "2a", 0.2586, 0.7402, 0.9777], ["O", "2a", 0.3259, 0.4965, 0.1309], ["O", "2a", 0.3421, 0.0615, 0.6387], ["O", "2a", 0.3516, 0.2463, 0.3176], ["O", "2a", 0.3796, 0.7855, 0.3325], ["O", "2a", 0.3793, 0.2847, 0.823], ["O", "2a", 0.3947, 0.7452, 0.8329], ["O", "2a", 0.4155, 0.0561, 0.4844], ["O", "2a", 0.4224, 0.4882, 0.9895], ["O", "2a", 0.4462, 0.9777, 0.1252], ["O", "2a", 0.4686, 0.582, 0.6421]], "relaxed_in": "r²SCAN+U (U = 1.7 eV on Mn)", "starting_structure": "a measured one from the Crystallography Open Database"}, "ground_state": {"method": "r²SCAN+U", "program": "dft", "energy_above_hull_meV_per_atom": 6, "band_gap_eV": 4.49, "magnetic_order": "antiferromagnetic"}, "notes_on_the_results": {"on_the_method": {"known_error": "We have no test on such salts of divalent manganese, and in our tests on ten ionic halides without moments, to which it gave 4 to 6 eV, HSE06 was 1.1 to 2.6 eV narrower than the measured band gap."}}, "run_times": {"this_property": ["HSE06 single point with band energies (136 atoms, 2 k-points, bands at 1 k-point, spin-polarised): 1.8 min on 32 vCPUs (AMD EPYC)."]}}